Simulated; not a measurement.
{"material": "CoSi₂ on CdS(000-1)", "family": "semiconductors under one contact", "design": {"semiconductor": "CdS", "face": "(000-1)", "contact": "CoSi2"}, "name": "CoSi₂ on CdS(000-1)", "semiconductor": "CdS", "semiconductor_face": "(000-1)", "contact": "CoSi2", "contact_structure": "fluorite type", "contact_space_group": "Fm-3m", "spin": "none, so any magnetic order is left out", "terminating_element": null, "segregated_element": null, "method": "Periodic cells of alternating semiconductor and contact, each with two interfaces and its own orientation of the contact, which takes the strain. The learned potential PET-MAD chose each cell's endings and arrangement. Our DFT code then relaxed all but the semiconductor's middle in r²SCAN (PAW, 480 eV). A barrier joins r²SCAN's Fermi level to the bulk's HSE06 band edges through the electrostatic potential in that middle, with spin–orbit coupling in the valence edge. It is the named face's, and the interface energy is the mean of that face's and the opposite one's. The interface energy is against the bulk semiconductor and the strained contact, whose strain energy is the learned potential's, at the chemical potentials given, which are in the middle of any range that is left free, and against the pure element for any added atoms. That with no reservoir has each cell at the potentials that favour it least, of those that the two crystals allow. A relaxation has settled once its forces are under 0.12 eV/Å and the next step promises under 0.03 eV, or once they are under 0.35 eV/Å and two steps have gained under 0.03 eV.", "check_against_measurements": {"summary": "The calculated electron barriers were compared with 84 published values, for cleanly laid metals and a few silicides on 16 semiconductors, and their difference between two semiconductors under one contact was 0.42 eV off (root mean square), or 0.38 eV without two partly finished cases. Diamond, SiC, GaN and ZnO were then set aside, as their barriers had been 0.6 to 1.2 eV off in separate checks of changing the contact, and on the other eleven it was 0.30 eV off, against 0.58 eV for predicting none, with barriers that were 0.16 eV too low on average, and nearly 0.4 eV on ZnS, ZnTe and CdTe. The difference between two contacts on one III–V crystal was worse than predicting none, and so was that between two nitrides or other such compounds on Si or Ge. On Ge, counting a later comparison, six of the seven contacts that were calculated under 0.35 eV measure 0.49 to 0.60. The ordered alloys, InAs, GaSb, AlSb, AlP, BP, BAs, BeTe, CdSe, the polar faces of CdS, compound contacts on any of these but Si and Ge, hole barriers, interface energies and the effect of changing the face are unchecked.", "properties": {"electron barrier": {"bar": "missed, with an error in a change of 0.42 eV, against a bar of 0.40 and 1.50 for predicting no change, once two partly finished cases are counted", "least_change_taken_as_resolved": "0.45 eV"}}, "failed": {"a barrier's change between two contacts on one III–V crystal": "an error in a change of 0.22 eV, against a bar of 0.40 and 0.17 for predicting no change", "a barrier's change between two nitrides or other such compounds on Si or Ge": "an error in a change of 0.36 eV, against a bar of 0.40 and 0.26 for predicting no change"}}, "notes": ["on this polar face the barrier is rough, as the potential's slope in the semiconductor's middle is followed in a straight line to the face", "every interface is clean and at 0 K; the search lets the outer 3 to 4 Å of each crystal mix, which for a reactive metal can take up most or all of the contact, as that may be only 11 Å thick", "the search is short and can miss the lowest arrangement, and the barriers have no image lowering or band bending", "the k-mesh is shifted to leave out the zone's centre, so states at a band's very edge aren't sampled; a negative barrier means that the Fermi level lies in the band, and its size is rough", "VASP supplied the band edges' small steps from the k-mesh to the true extrema, and the spin–orbit shift", "the search could add or remove outer atoms, so the element that meets the contact needn't be the one that usually ends this face"], "caution": "Some of these results are doubtful; see the notes after them.", "electron_barrier_eV": 0.54, "hole_barrier_eV": 1.62, "hse06_band_gap_eV": 2.16, "interface_energy_J_per_m2": 1.55, "interface_energy_with_no_reservoir_J_per_m2": 2.27, "values_are": "means over the cells", "cells_without_a_result": 0, "barrier_standard_error_eV": 0.21, "barrier_standard_error_is": "from these cells' scatter", "chemical_potentials_against_the_elements_eV": {"Cd": -0.81, "S": -0.81, "Co": -0.62, "Si": -0.31}, "cells": [{"contact_face": "(111)", "contact_strains_percent": [-2.1, -2.1], "area_angstrom2": 105.4, "formula": "Cd48Co45S56Si80", "electron_barrier_eV": -0.01, "hole_barrier_eV": 2.18, "interface_energy_J_per_m2": 1.53, "rough_electron_barrier_at_the_opposite_face_eV": 0.79, "k_mesh": [4, 4, 1], "largest_force_eV_per_angstrom": 0.077, "relaxation_settled": true, "thickest_mixed_layer_angstrom": 0.0, "contact_atoms": 125, "contact_atoms_over_3.6_angstrom_from_the_semiconductors": 87, "structure_from_the_learned_potential": {"lattice_angstrom": [[8.341, 7.223, 0.0], [-10.426, 3.612, 0.0], [-3.475, -3.661, 39.055]], "species": ["Co", "Co", "Co", "Co", "Co", "Co", "Co", "Co", "Co", "Si", "Si", "Si", "Si", "Si", "Si", "Si", "Si", "Si", "Si", "Si", "Si", "Si", "Si", "Si", "Si", "Si", "Si", "Co", "Co", "Co", "Co", "Co", "Co", "Co", "Co", "Co", "S", "S", "S", "S", "S", "S", "S", "S", "Cd", "Cd", "Cd", "Cd", "Cd", "Cd", "Cd", "S", "S", "S", "S", "S", "S", "S", "Cd", "Cd", "Cd", "Cd", "Cd", "Cd", "Cd", "S", "S", "S", "S", "S", "S", "S", "Cd", "Cd", "Cd", "Cd", "Cd", "Cd", "Cd", "S", "S", "S", "S", "S", "S", "S", "Cd", "Cd", "Cd", "Cd", "Cd", "Cd", "Cd", "S", "S", "S", "S", "S", "S", "S", "Cd", "Cd", "Cd", "Cd", "Cd", "Cd", "Cd", "S", "S", "S", "S", "S", "S", "S", "Cd", "Cd", "Cd", "Cd", "Cd", "Cd", "Cd", "S", "S", "S", "S", "S", "S", "S", "Cd", "Cd", "Cd", "Cd", "Cd", "Cd", "S", "S", "S", "S", "S", "S", "Si", "Si", "Si", "Si", "Si", "Si", "Si", "Si", "Co", "Co", "Co", "Co", "Co", "Co", "Co", "Co", "Co", "Si", "Si", "Si", "Si", "Si", "Si", "Si", "Si", "Si", "Si", "Si", "Si", "Si", "Si", "Si", "Si", "Si", "Si", "Co", "Co", "Co", "Co", "Co", "Co", "Co", "Co", "Co", "Si", "Si", "Si", "Si", "Si", "Si", "Si", "Si", "Si", "Si", "Si", "Si", "Si", "Si", "Si", "Si", "Si", "Si", "Co", "Co", "Co", "Co", "Co", "Co", "Co", "Co", "Co", "Si", "Si", "Si", "Si", "Si", "Si", "Si", "Si", "Si", "Si", "Si", "Si", "Si", "Si", "Si", "Si", "Si", "Si"], "cartesian_positions_angstrom": [[7.648, 6.856, -15.376], [4.163, 8.053, -15.38], [-1.392, 3.248, -15.386], [0.669, 9.27, -15.373], [1.418, 5.673, -15.378], [-2.074, 6.829, -15.382], [2.078, 2.077, -15.348], [4.898, 4.447, -15.352], [-4.89, 4.428, -15.357], [2.807, 4.079, -14.527], [-6.985, 4.052, -14.53], [-4.151, 6.426, -14.535], [5.566, 6.47, -14.526], [-0.008, 1.638, -14.532], [-3.467, 2.836, -14.535], [2.092, 7.695, -14.514], [-0.662, 5.23, -14.524], [-1.42, 8.851, -14.518], [1.436, 5.685, -13.103], [0.649, 9.279, -13.1], [-2.069, 6.801, -13.106], [2.12, 2.105, -13.089], [4.913, 4.39, -13.09], [-4.932, 4.443, -13.095], [7.625, 6.88, -13.071], [4.208, 8.07, -13.073], [-1.396, 3.208, -13.078], [5.534, 6.388, -12.253], [0.075, 1.644, -12.256], [-3.514, 2.904, -12.258], [2.062, 7.718, -12.237], [-1.427, 8.804, -12.24], [-0.622, 5.239, -12.245], [2.844, 4.09, -12.213], [-7.014, 4.073, -12.216], [-4.155, 6.382, -12.217], [0.743, 3.584, -11.306], [-3.542, 8.455, -11.299], [0.003, 7.253, -11.304], [-5.528, 2.505, -11.301], [-9.17, 3.586, -11.282], [3.499, 6.196, -11.282], [-2.656, 4.758, -11.282], [-6.249, 6.05, -11.255], [-4.162, 7.236, -8.964], [2.078, 3.629, -8.95], [-6.253, 3.611, -8.947], [4.151, 7.143, -8.823], [-10.332, 3.64, -8.828], [-2.15, 3.69, -8.833], [0.002, 7.234, -8.688], [-2.081, 1.215, -8.192], [-4.232, 4.869, -8.053], [4.169, 4.747, -8.052], [-8.27, 4.86, -8.053], [-0.02, 4.803, -8.037], [-2.095, 8.462, -8.038], [2.118, 8.43, -8.036], [-8.341, 4.816, -5.5], [4.17, 4.816, -5.5], [-4.17, 4.816, -5.5], [-2.085, 8.427, -5.5], [-2.085, 1.204, -5.5], [0.0, 4.816, -5.5], [2.085, 8.427, -5.5], [-6.256, 3.612, -4.666], [-4.17, 7.223, -4.666], [-2.085, 3.612, -4.666], [0.0, 7.223, -4.666], [0.0, 0.0, -4.666], [2.085, 3.612, -4.666], [4.17, 7.223, -4.666], [-6.256, 3.612, -2.112], [-4.17, 7.223, -2.112], [-2.085, 3.612, -2.112], [0.0, 7.223, -2.112], [0.0, 0.0, -2.112], [2.085, 3.612, -2.112], [4.17, 7.223, -2.112], [-8.341, 4.816, -1.277], [4.17, 4.816, -1.277], [-4.17, 4.816, -1.277], [-2.085, 8.427, -1.277], [-2.085, 1.204, -1.277], [0.0, 4.816, -1.277], [2.085, 8.427, -1.277], [-8.341, 4.816, 1.277], [4.17, 4.816, 1.277], [-4.17, 4.816, 1.277], [-2.085, 8.427, 1.277], [-2.085, 1.204, 1.277], [0.0, 4.816, 1.277], [2.085, 8.427, 1.277], [-6.256, 3.612, 2.112], [-4.17, 7.223, 2.112], [-2.085, 3.612, 2.112], [0.0, 7.223, 2.112], [0.0, 0.0, 2.112], [2.085, 3.612, 2.112], [4.17, 7.223, 2.112], [-6.256, 3.612, 4.666], [-4.17, 7.223, 4.666], [-2.085, 3.612, 4.666], [0.0, 7.223, 4.666], [0.0, 0.0, 4.666], [2.085, 3.612, 4.666], [4.17, 7.223, 4.666], [-8.341, 4.816, 5.5], [4.17, 4.816, 5.5], [-4.17, 4.816, 5.5], [-2.085, 8.427, 5.5], [-2.085, 1.204, 5.5], [0.0, 4.816, 5.5], [2.085, 8.427, 5.5], [-8.199, 4.706, 8.009], [-2.265, 1.126, 8.009], [0.015, 4.996, 8.011], [4.317, 4.778, 8.044], [-4.221, 4.958, 8.044], [-2.197, 8.313, 8.044], [2.079, 8.425, 8.057], [-2.072, 3.609, 8.557], [8.323, 7.238, 8.555], [2.075, 3.594, 8.56], [-4.175, 7.219, 9.058], [-0.02, 7.337, 9.12], [4.071, 7.151, 9.123], [-6.157, 3.564, 9.121], [-1.675, 3.915, 10.929], [-0.488, 0.186, 10.926], [2.145, 3.08, 10.928], [0.097, 7.768, 11.626], [-5.843, 3.236, 11.626], [3.64, 7.023, 11.628], [-8.485, 4.416, 12.042], [-2.359, 1.499, 12.045], [0.398, 4.888, 12.042], [4.127, 3.962, 12.136], [-3.418, 5.194, 12.143], [-2.804, 8.87, 12.142], [2.082, 8.415, 13.558], [-3.546, 3.684, 13.698], [-1.433, 9.516, 13.701], [2.889, 4.821, 13.7], [-0.715, 6.051, 13.762], [5.531, 7.175, 13.767], [-6.905, 4.802, 13.764], [-0.0, 2.397, 13.87], [0.757, 4.386, 14.228], [-9.08, 4.359, 14.229], [-2.101, 2.055, 14.23], [-5.569, 3.171, 14.287], [0.024, 8.022, 14.288], [-6.095, 6.784, 14.3], [3.452, 6.83, 14.291], [-2.833, 5.754, 14.306], [-3.582, 9.094, 14.304], [-1.435, 4.074, 15.116], [2.172, 2.802, 15.115], [-0.734, 0.312, 15.116], [-4.192, 1.582, 15.157], [-7.624, 2.785, 15.158], [1.388, 6.435, 15.158], [-4.84, 5.172, 15.241], [-2.069, 7.651, 15.242], [4.823, 5.203, 15.241], [-9.046, 4.388, 16.607], [0.715, 4.396, 16.607], [-2.09, 2.009, 16.61], [-2.786, 5.652, 16.657], [-6.208, 6.794, 16.654], [-3.511, 9.186, 16.656], [-5.56, 3.196, 16.653], [0.003, 8.014, 16.652], [3.471, 6.811, 16.653], [-7.651, 2.802, 17.428], [-0.714, 0.378, 17.377], [-2.077, 7.638, 17.49], [-4.166, 1.593, 17.427], [4.838, 5.2, 17.487], [-4.847, 5.187, 17.488], [1.384, 6.4, 17.427], [2.106, 2.784, 17.376], [-1.387, 4.021, 17.378], [-3.452, 3.587, 18.274], [-6.941, 4.799, 18.272], [2.084, 8.413, 18.267], [0.006, 2.394, 18.222], [-1.388, 9.643, 18.281], [-0.696, 6.012, 18.274], [5.557, 7.21, 18.271], [-4.169, 7.215, 18.296], [2.761, 4.792, 18.275], [-7.646, 2.798, 19.75], [-0.698, 0.391, 19.723], [-2.083, 7.621, 19.783], [-4.172, 1.591, 19.75], [4.858, 5.206, 19.781], [-4.853, 5.204, 19.783], [1.385, 6.401, 19.75], [2.093, 2.786, 19.723], [-1.378, 3.996, 19.724], [-1.392, 9.637, 20.579], [5.565, 7.221, 20.565], [-4.17, 7.221, 20.588], [2.075, 8.409, 20.558], [2.765, 4.791, 20.566], [-6.949, 4.801, 20.566], [-0.7, 5.997, 20.567], [0.012, 2.387, 20.529], [-3.457, 3.59, 20.564], [-5.55, 3.19, 21.368], [-9.023, 4.408, 21.387], [-0.009, 8.01, 21.379], [-2.064, 1.997, 21.375], [-3.474, 9.231, 21.39], [-2.784, 5.606, 21.38], [3.475, 6.804, 21.371], [-6.256, 6.809, 21.381], [0.69, 4.394, 21.378], [-1.388, 9.622, 22.885], [5.56, 7.231, 22.872], [-4.172, 7.231, 22.887], [2.07, 8.397, 22.868], [2.779, 4.798, 22.875], [-6.927, 4.792, 22.873], [-0.71, 5.99, 22.874], [0.025, 2.385, 22.856], [-3.468, 3.594, 22.872]]}, "structure_relaxed_in_r2scan": {"lattice_angstrom": [[8.341, 7.223, 0.0], [-10.426, 3.612, 0.0], [-3.489, -3.659, 39.081]], "species": ["Co", "Co", "Co", "Co", "Co", "Co", "Co", "Co", "Co", "Si", "Si", "Si", "Si", "Si", "Si", "Si", "Si", "Si", "Si", "Si", "Si", "Si", "Si", "Si", "Si", "Si", "Si", "Co", "Co", "Co", "Co", "Co", "Co", "Co", "Co", "Co", "S", "S", "S", "S", "S", "S", "S", "S", "Cd", "Cd", "Cd", "Cd", "Cd", "Cd", "Cd", "S", "S", "S", "S", "S", "S", "S", "Cd", "Cd", "Cd", "Cd", "Cd", "Cd", "Cd", "S", "S", "S", "S", "S", "S", "S", "Cd", "Cd", "Cd", "Cd", "Cd", "Cd", "Cd", "S", "S", "S", "S", "S", "S", "S", "Cd", "Cd", "Cd", "Cd", "Cd", "Cd", "Cd", "S", "S", "S", "S", "S", "S", "S", "Cd", "Cd", "Cd", "Cd", "Cd", "Cd", "Cd", "S", "S", "S", "S", "S", "S", "S", "Cd", "Cd", "Cd", "Cd", "Cd", "Cd", "Cd", "S", "S", "S", "S", "S", "S", "S", "Cd", "Cd", "Cd", "Cd", "Cd", "Cd", "S", "S", "S", "S", "S", "S", "Si", "Si", "Si", "Si", "Si", "Si", "Si", "Si", "Co", "Co", "Co", "Co", "Co", "Co", "Co", "Co", "Co", "Si", "Si", "Si", "Si", "Si", "Si", "Si", "Si", "Si", "Si", "Si", "Si", "Si", "Si", "Si", "Si", "Si", "Si", "Co", "Co", "Co", "Co", "Co", "Co", "Co", "Co", "Co", "Si", "Si", "Si", "Si", "Si", "Si", "Si", "Si", "Si", "Si", "Si", "Si", "Si", "Si", "Si", "Si", "Si", "Si", "Co", "Co", "Co", "Co", "Co", "Co", "Co", "Co", "Co", "Si", "Si", "Si", "Si", "Si", "Si", "Si", "Si", "Si", "Si", "Si", "Si", "Si", "Si", "Si", "Si", "Si", "Si"], "cartesian_positions_angstrom": [[7.643, 6.863, -15.402], [4.175, 8.048, -15.406], [-1.399, 3.24, -15.407], [0.679, 9.265, -15.412], [1.411, 5.659, -15.416], [-2.078, 6.83, -15.417], [2.072, 2.068, -15.378], [4.891, 4.441, -15.386], [-4.879, 4.429, -15.391], [2.805, 4.069, -14.517], [-6.98, 4.052, -14.523], [-4.148, 6.426, -14.522], [5.57, 6.45, -14.524], [-0.002, 1.639, -14.523], [-3.472, 2.837, -14.528], [2.096, 7.68, -14.518], [-0.669, 5.23, -14.521], [-1.411, 8.853, -14.518], [1.428, 5.673, -13.129], [0.657, 9.276, -13.127], [-2.072, 6.811, -13.13], [2.118, 2.097, -13.103], [4.904, 4.383, -13.112], [-4.935, 4.446, -13.117], [7.62, 6.88, -13.095], [4.209, 8.065, -13.096], [-1.402, 3.204, -13.094], [5.527, 6.374, -12.251], [0.072, 1.642, -12.248], [-3.527, 2.91, -12.253], [2.071, 7.7, -12.268], [-1.425, 8.818, -12.27], [-0.642, 5.239, -12.273], [2.842, 4.082, -12.233], [-7.007, 4.075, -12.237], [-4.16, 6.381, -12.237], [0.729, 3.584, -11.273], [-3.534, 8.462, -11.273], [0.005, 7.252, -11.287], [-5.522, 2.485, -11.269], [-9.178, 3.587, -11.246], [3.502, 6.2, -11.251], [-2.652, 4.747, -11.254], [-6.249, 6.048, -11.179], [-4.188, 7.225, -8.996], [2.096, 3.611, -8.983], [-6.25, 3.634, -8.98], [4.145, 7.167, -8.873], [-10.349, 3.626, -8.876], [-2.128, 3.679, -8.882], [0.0, 7.232, -8.723], [-2.081, 1.213, -8.165], [-4.217, 4.862, -8.031], [4.164, 4.762, -8.031], [-8.28, 4.849, -8.028], [-0.007, 4.799, -8.015], [-2.106, 8.45, -8.016], [2.111, 8.441, -8.014], [-8.341, 4.816, -5.5], [4.17, 4.816, -5.5], [-4.17, 4.816, -5.5], [-2.085, 8.427, -5.5], [-2.085, 1.204, -5.5], [0.0, 4.816, -5.5], [2.085, 8.427, -5.5], [-6.256, 3.612, -4.666], [-4.17, 7.223, -4.666], [-2.085, 3.612, -4.666], [0.0, 7.223, -4.666], [0.0, 0.0, -4.666], [2.085, 3.612, -4.666], [4.17, 7.223, -4.666], [-6.256, 3.612, -2.112], [-4.17, 7.223, -2.112], [-2.085, 3.612, -2.112], [0.0, 7.223, -2.112], [0.0, 0.0, -2.112], [2.085, 3.612, -2.112], [4.17, 7.223, -2.112], [-8.341, 4.816, -1.277], [4.17, 4.816, -1.277], [-4.17, 4.816, -1.277], [-2.085, 8.427, -1.277], [-2.085, 1.204, -1.277], [0.0, 4.816, -1.277], [2.085, 8.427, -1.277], [-8.341, 4.816, 1.277], [4.17, 4.816, 1.277], [-4.17, 4.816, 1.277], [-2.085, 8.427, 1.277], [-2.085, 1.204, 1.277], [0.0, 4.816, 1.277], [2.085, 8.427, 1.277], [-6.256, 3.612, 2.112], [-4.17, 7.223, 2.112], [-2.085, 3.612, 2.112], [0.0, 7.223, 2.112], [0.0, 0.0, 2.112], [2.085, 3.612, 2.112], [4.17, 7.223, 2.112], [-6.256, 3.612, 4.666], [-4.17, 7.223, 4.666], [-2.085, 3.612, 4.666], [0.0, 7.223, 4.666], [0.0, 0.0, 4.666], [2.085, 3.612, 4.666], [4.17, 7.223, 4.666], [-8.341, 4.816, 5.5], [4.17, 4.816, 5.5], [-4.17, 4.816, 5.5], [-2.085, 8.427, 5.5], [-2.085, 1.204, 5.5], [0.0, 4.816, 5.5], [2.085, 8.427, 5.5], [-8.195, 4.711, 8.025], [-2.253, 1.122, 8.025], [0.009, 4.993, 8.026], [4.311, 4.779, 8.058], [-4.217, 4.953, 8.059], [-2.189, 8.315, 8.058], [2.08, 8.424, 8.07], [-2.071, 3.605, 8.57], [8.331, 7.236, 8.566], [2.07, 3.595, 8.572], [-4.174, 7.22, 9.059], [-0.022, 7.34, 9.102], [4.071, 7.143, 9.1], [-6.146, 3.564, 9.101], [-1.737, 3.864, 10.972], [-0.405, 0.159, 10.967], [2.137, 3.162, 10.971], [0.056, 7.792, 11.656], [-5.788, 3.264, 11.653], [3.638, 6.974, 11.654], [-8.414, 4.473, 11.992], [-2.341, 1.416, 11.987], [0.318, 4.91, 11.996], [4.148, 4.012, 12.13], [-3.481, 5.182, 12.127], [-2.761, 8.829, 12.13], [2.085, 8.416, 13.573], [-3.539, 3.687, 13.725], [-1.434, 9.523, 13.728], [2.891, 4.813, 13.729], [-0.73, 6.043, 13.762], [5.544, 7.167, 13.761], [-6.898, 4.814, 13.766], [0.002, 2.396, 13.899], [0.75, 4.387, 14.21], [-9.07, 4.367, 14.209], [-2.095, 2.048, 14.201], [-5.572, 3.165, 14.309], [0.03, 8.017, 14.314], [-6.072, 6.798, 14.296], [3.455, 6.835, 14.311], [-2.859, 5.767, 14.291], [-3.574, 9.077, 14.295], [-1.454, 4.08, 15.116], [2.189, 2.814, 15.118], [-0.725, 0.295, 15.118], [-4.184, 1.583, 15.165], [-7.629, 2.787, 15.168], [1.39, 6.425, 15.168], [-4.838, 5.181, 15.245], [-2.083, 7.646, 15.247], [4.836, 5.196, 15.246], [-9.043, 4.397, 16.604], [0.706, 4.392, 16.603], [-2.083, 2.006, 16.598], [-2.788, 5.635, 16.666], [-6.221, 6.807, 16.669], [-3.492, 9.199, 16.67], [-5.56, 3.192, 16.654], [0.008, 8.014, 16.659], [3.473, 6.817, 16.657], [-7.651, 2.813, 17.44], [-0.699, 0.391, 17.385], [-2.079, 7.619, 17.49], [-4.144, 1.6, 17.438], [4.867, 5.205, 17.488], [-4.856, 5.2, 17.486], [1.39, 6.389, 17.439], [2.102, 2.788, 17.383], [-1.383, 4.012, 17.382], [-3.453, 3.601, 18.271], [-6.945, 4.803, 18.278], [2.093, 8.416, 18.253], [0.012, 2.397, 18.232], [-1.389, 9.634, 18.269], [-0.688, 6.005, 18.272], [5.573, 7.216, 18.275], [-4.166, 7.211, 18.309], [2.781, 4.792, 18.263], [-7.655, 2.794, 19.752], [-0.701, 0.392, 19.728], [-2.094, 7.611, 19.789], [-4.178, 1.59, 19.747], [4.853, 5.206, 19.785], [-4.869, 5.203, 19.783], [1.378, 6.406, 19.751], [2.085, 2.791, 19.726], [-1.383, 3.995, 19.725], [-1.395, 9.627, 20.576], [5.566, 7.216, 20.572], [-4.173, 7.218, 20.601], [2.081, 8.41, 20.554], [2.766, 4.798, 20.564], [-6.953, 4.8, 20.575], [-0.697, 5.999, 20.575], [0.01, 2.391, 20.545], [-3.459, 3.595, 20.565], [-5.549, 3.196, 21.366], [-9.03, 4.404, 21.381], [-0.003, 8.013, 21.38], [-2.066, 1.997, 21.362], [-3.468, 9.226, 21.391], [-2.778, 5.605, 21.372], [3.48, 6.806, 21.369], [-6.258, 6.812, 21.374], [0.694, 4.393, 21.365], [-1.406, 9.614, 22.89], [5.536, 7.224, 22.879], [-4.19, 7.226, 22.899], [2.061, 8.402, 22.865], [2.762, 4.801, 22.87], [-6.948, 4.797, 22.883], [-0.717, 5.99, 22.882], [0.005, 2.385, 22.863], [-3.485, 3.592, 22.878]]}}, {"contact_face": "(311)", "contact_strains_percent": [0.4, -3.9], "area_angstrom2": 90.4, "formula": "Cd42Co33S49Si59", "electron_barrier_eV": 0.6, "hole_barrier_eV": 1.56, "interface_energy_J_per_m2": 1.63, "rough_electron_barrier_at_the_opposite_face_eV": 0.17, "depth_of_the_deepest_atom_whose_bonding_differs_from_the_bulks_angstrom": 3.8, "k_mesh": [4, 2, 1], "largest_force_eV_per_angstrom": 0.074, "relaxation_settled": true, "thickest_mixed_layer_angstrom": 0.3, "contact_atoms": 92, "contact_atoms_over_3.6_angstrom_from_the_semiconductors": 58, "structure_from_the_learned_potential": {"lattice_angstrom": [[6.256, 3.612, 0.0], [-6.256, 10.835, 0.0], [2.938, -4.37, 38.462]], "species": ["Si", "Si", "Si", "Si", "Si", "Si", "Si", "Si", "Co", "Co", "Co", "Co", "Si", "Si", "Si", "Si", "Si", "Si", "Si", "Si", "Co", "Co", "Co", "Co", "S", "Si", "Si", "S", "S", "S", "S", "S", "S", "Cd", "Cd", "Cd", "Cd", "Cd", "Cd", "S", "S", "S", "S", "S", "S", "Cd", "Cd", "Cd", "Cd", "Cd", "Cd", "S", "S", "S", "S", "S", "S", "Cd", "Cd", "Cd", "Cd", "Cd", "Cd", "S", "S", "S", "S", "S", "S", "Cd", "Cd", "Cd", "Cd", "Cd", "Cd", "S", "S", "S", "S", "S", "S", "Cd", "Cd", "Cd", "Cd", "Cd", "Cd", "S", "S", "S", "S", "S", "S", "Cd", "Cd", "Cd", "Cd", "Cd", "Cd", "S", "S", "S", "S", "S", "S", "Cd", "Cd", "Cd", "Cd", "Cd", "S", "S", "S", "S", "S", "S", "Cd", "Si", "Co", "Co", "Co", "Co", "Si", "Si", "Si", "Si", "Co", "Si", "Si", "Si", "Si", "Co", "Co", "Co", "Co", "Si", "Si", "Si", "Si", "Si", "Si", "Si", "Si", "Co", "Co", "Co", "Co", "Si", "Si", "Si", "Si", "Si", "Si", "Si", "Si", "Co", "Co", "Co", "Co", "Si", "Si", "Si", "Si", "Si", "Si", "Si", "Si", "Co", "Co", "Co", "Co", "Si", "Si", "Si", "Si", "Si", "Si", "Si", "Si", "Co", "Co", "Co", "Co"], "cartesian_positions_angstrom": [[1.805, 1.006, -15.778], [-2.892, 5.527, -15.787], [-1.327, 13.593, -15.685], [0.271, 7.325, -15.675], [-0.58, 1.502, -14.942], [-2.167, 7.795, -14.898], [2.506, 3.318, -14.87], [0.967, 9.665, -14.834], [-1.023, 5.873, -14.476], [-5.626, 10.406, -14.476], [-2.648, 12.165, -14.345], [2.177, 7.757, -14.353], [-4.598, 8.37, -14.143], [3.234, 5.707, -14.082], [0.127, 3.869, -14.124], [-1.456, 10.151, -14.052], [0.847, 6.189, -13.269], [-3.748, 10.512, -13.226], [-0.734, 12.602, -13.271], [-2.152, 4.435, -13.214], [-1.117, 2.346, -12.925], [1.981, 4.241, -12.91], [-2.677, 8.574, -12.871], [0.343, 10.643, -12.811], [5.949, 3.947, -12.636], [1.635, 8.766, -12.461], [3.037, 2.162, -12.38], [-1.081, 9.445, -11.565], [-3.931, 7.06, -11.549], [-1.366, 3.875, -11.287], [1.149, 7.066, -11.197], [-3.917, 11.362, -11.172], [3.12, 3.845, -11.09], [-2.001, 10.69, -9.347], [2.083, 10.812, -8.92], [4.082, 7.227, -8.893], [-0.053, 7.222, -8.867], [2.039, 3.546, -8.766], [-6.191, 10.849, -8.416], [-0.06, 11.976, -8.182], [-2.116, 8.428, -8.103], [-0.012, 4.806, -8.056], [2.05, 8.442, -8.044], [4.182, 4.843, -8.026], [-4.02, 11.982, -8.017], [0.0, 12.039, -5.5], [-4.17, 12.039, -5.5], [2.085, 8.427, -5.5], [-2.085, 8.427, -5.5], [4.17, 4.816, -5.5], [0.0, 4.816, -5.5], [2.085, 10.835, -4.666], [-2.085, 10.835, -4.666], [4.17, 7.223, -4.666], [0.0, 7.223, -4.666], [0.0, 0.0, -4.666], [2.085, 3.612, -4.666], [2.085, 10.835, -2.112], [-2.085, 10.835, -2.112], [4.17, 7.223, -2.112], [0.0, 7.223, -2.112], [0.0, 0.0, -2.112], [2.085, 3.612, -2.112], [0.0, 12.039, -1.277], [-4.17, 12.039, -1.277], [2.085, 8.427, -1.277], [-2.085, 8.427, -1.277], [4.17, 4.816, -1.277], [0.0, 4.816, -1.277], [0.0, 12.039, 1.277], [-4.17, 12.039, 1.277], [2.085, 8.427, 1.277], [-2.085, 8.427, 1.277], [4.17, 4.816, 1.277], [0.0, 4.816, 1.277], [2.085, 10.835, 2.112], [-2.085, 10.835, 2.112], [4.17, 7.223, 2.112], [0.0, 7.223, 2.112], [0.0, 0.0, 2.112], [2.085, 3.612, 2.112], [2.085, 10.835, 4.666], [-2.085, 10.835, 4.666], [4.17, 7.223, 4.666], [0.0, 7.223, 4.666], [0.0, 0.0, 4.666], [2.085, 3.612, 4.666], [0.0, 12.039, 5.5], [-4.17, 12.039, 5.5], [2.085, 8.427, 5.5], [-2.085, 8.427, 5.5], [4.17, 4.816, 5.5], [0.0, 4.816, 5.5], [0.168, 4.665, 8.025], [-0.02, 12.071, 8.04], [2.097, 1.339, 8.046], [2.076, 8.468, 8.037], [4.013, 4.765, 8.053], [-2.124, 8.362, 8.059], [0.02, 7.144, 8.742], [-2.069, 3.627, 8.757], [-0.015, 0.061, 8.803], [-2.095, 10.81, 8.843], [2.005, 10.848, 8.976], [2.112, 3.574, 9.144], [0.303, 6.912, 11.21], [-2.02, 3.798, 11.227], [6.129, 3.84, 11.264], [-2.097, 10.701, 11.323], [1.778, 10.834, 11.548], [-2.02, 8.162, 11.786], [2.095, 8.375, 12.221], [4.102, 5.028, 12.267], [0.095, 4.635, 12.359], [-0.257, 12.326, 12.371], [-4.166, 11.49, 12.586], [2.612, 3.093, 13.091], [-1.642, 7.552, 13.835], [-1.813, 11.85, 14.049], [-5.066, 10.06, 14.166], [2.606, 7.58, 14.227], [-0.516, 5.685, 14.263], [3.821, 5.601, 14.457], [-0.845, 9.987, 14.639], [-4.024, 8.166, 14.759], [0.563, 3.732, 14.715], [0.188, 8.008, 15.131], [-1.762, 4.21, 15.429], [1.459, 6.009, 15.336], [-3.23, 10.54, 15.408], [-0.119, 12.315, 15.462], [2.59, 4.032, 15.606], [-2.136, 8.559, 15.836], [-0.609, 2.21, 15.784], [0.989, 10.3, 15.831], [-2.555, 12.904, 16.008], [-5.692, 11.093, 16.127], [2.196, 8.421, 16.235], [-1.067, 6.498, 16.312], [1.323, 2.598, 16.994], [4.409, 4.36, 17.013], [-3.406, 7.114, 17.1], [-0.3, 8.949, 17.186], [-2.276, 5.108, 17.529], [0.87, 6.968, 17.406], [-3.791, 11.5, 17.407], [-0.741, 13.24, 17.423], [0.425, 11.316, 17.82], [-2.711, 9.528, 17.839], [-1.125, 3.143, 17.797], [1.998, 4.988, 17.67], [-0.364, 5.519, 18.707], [2.701, 7.307, 18.743], [-1.962, 11.851, 18.746], [-5.102, 10.066, 18.649], [0.78, 3.571, 19.022], [3.809, 5.333, 19.02], [-0.835, 9.897, 19.11], [-3.972, 8.079, 19.074], [-2.837, 6.109, 19.51], [0.304, 7.919, 19.447], [1.89, 1.6, 19.449], [4.978, 3.404, 19.42], [2.61, 3.922, 20.372], [-0.538, 2.135, 20.263], [1.035, 10.261, 20.359], [-2.093, 8.444, 20.327], [-2.5, 12.829, 20.772], [-5.667, 11.001, 20.686], [2.13, 8.285, 20.76], [-0.927, 6.491, 20.711], [0.195, 4.507, 21.076], [3.279, 6.316, 21.051], [-1.392, 10.86, 21.106], [-4.536, 9.045, 21.078], [-0.632, 13.196, 22.032], [-3.792, 11.387, 21.984], [-2.21, 5.061, 21.964], [0.904, 6.844, 22.037], [0.469, 11.202, 22.379], [-2.662, 9.419, 22.313], [-1.119, 3.082, 22.28], [2.05, 4.903, 22.38]]}, "structure_relaxed_in_r2scan": {"lattice_angstrom": [[6.256, 3.612, 0.0], [-6.256, 10.835, 0.0], [2.938, -4.382, 38.484]], "species": ["Si", "Si", "Si", "Si", "Si", "Si", "Si", "Si", "Co", "Co", "Co", "Co", "Si", "Si", "Si", "Si", "Si", "Si", "Si", "Si", "Co", "Co", "Co", "Co", "S", "Si", "Si", "S", "S", "S", "S", "S", "S", "Cd", "Cd", "Cd", "Cd", "Cd", "Cd", "S", "S", "S", "S", "S", "S", "Cd", "Cd", "Cd", "Cd", "Cd", "Cd", "S", "S", "S", "S", "S", "S", "Cd", "Cd", "Cd", "Cd", "Cd", "Cd", "S", "S", "S", "S", "S", "S", "Cd", "Cd", "Cd", "Cd", "Cd", "Cd", "S", "S", "S", "S", "S", "S", "Cd", "Cd", "Cd", "Cd", "Cd", "Cd", "S", "S", "S", "S", "S", "S", "Cd", "Cd", "Cd", "Cd", "Cd", "Cd", "S", "S", "S", "S", "S", "S", "Cd", "Cd", "Cd", "Cd", "Cd", "S", "S", "S", "S", "S", "S", "Cd", "Si", "Co", "Co", "Co", "Co", "Si", "Si", "Si", "Si", "Co", "Si", "Si", "Si", "Si", "Co", "Co", "Co", "Co", "Si", "Si", "Si", "Si", "Si", "Si", "Si", "Si", "Co", "Co", "Co", "Co", "Si", "Si", "Si", "Si", "Si", "Si", "Si", "Si", "Co", "Co", "Co", "Co", "Si", "Si", "Si", "Si", "Si", "Si", "Si", "Si", "Co", "Co", "Co", "Co", "Si", "Si", "Si", "Si", "Si", "Si", "Si", "Si", "Co", "Co", "Co", "Co"], "cartesian_positions_angstrom": [[1.829, 0.996, -15.798], [-2.885, 5.515, -15.771], [-1.328, 13.593, -15.691], [0.288, 7.336, -15.698], [-0.556, 1.508, -14.97], [-2.14, 7.776, -14.917], [2.513, 3.32, -14.864], [0.966, 9.67, -14.848], [-0.998, 5.871, -14.498], [-5.623, 10.42, -14.467], [-2.663, 12.164, -14.334], [2.155, 7.753, -14.325], [-4.585, 8.36, -14.152], [3.24, 5.71, -14.088], [0.124, 3.875, -14.164], [-1.451, 10.143, -14.099], [0.853, 6.199, -13.297], [-3.721, 10.482, -13.219], [-0.721, 12.607, -13.257], [-2.146, 4.446, -13.243], [-1.097, 2.366, -12.933], [1.954, 4.246, -12.888], [-2.639, 8.57, -12.895], [0.331, 10.629, -12.823], [5.93, 3.939, -12.618], [1.609, 8.77, -12.446], [3.052, 2.162, -12.36], [-1.07, 9.426, -11.558], [-3.943, 7.058, -11.519], [-1.323, 3.885, -11.307], [1.158, 7.043, -11.188], [-3.901, 11.349, -11.156], [3.11, 3.849, -11.059], [-1.99, 10.682, -9.35], [2.063, 10.799, -8.945], [4.059, 7.226, -8.942], [-0.074, 7.215, -8.897], [2.015, 3.551, -8.765], [-6.209, 10.857, -8.48], [-0.068, 11.99, -8.166], [-2.131, 8.42, -8.084], [-0.038, 4.801, -8.042], [2.036, 8.427, -8.029], [4.172, 4.847, -8.016], [-4.042, 11.982, -8.003], [0.0, 12.039, -5.5], [-4.17, 12.039, -5.5], [2.085, 8.427, -5.5], [-2.085, 8.427, -5.5], [4.17, 4.816, -5.5], [0.0, 4.816, -5.5], [2.085, 10.835, -4.666], [-2.085, 10.835, -4.666], [4.17, 7.223, -4.666], [0.0, 7.223, -4.666], [0.0, 0.0, -4.666], [2.085, 3.612, -4.666], [2.085, 10.835, -2.112], [-2.085, 10.835, -2.112], [4.17, 7.223, -2.112], [0.0, 7.223, -2.112], [0.0, 0.0, -2.112], [2.085, 3.612, -2.112], [0.0, 12.039, -1.277], [-4.17, 12.039, -1.277], [2.085, 8.427, -1.277], [-2.085, 8.427, -1.277], [4.17, 4.816, -1.277], [0.0, 4.816, -1.277], [0.0, 12.039, 1.277], [-4.17, 12.039, 1.277], [2.085, 8.427, 1.277], [-2.085, 8.427, 1.277], [4.17, 4.816, 1.277], [0.0, 4.816, 1.277], [2.085, 10.835, 2.112], [-2.085, 10.835, 2.112], [4.17, 7.223, 2.112], [0.0, 7.223, 2.112], [0.0, 0.0, 2.112], [2.085, 3.612, 2.112], [2.085, 10.835, 4.666], [-2.085, 10.835, 4.666], [4.17, 7.223, 4.666], [0.0, 7.223, 4.666], [0.0, 0.0, 4.666], [2.085, 3.612, 4.666], [0.0, 12.039, 5.5], [-4.17, 12.039, 5.5], [2.085, 8.427, 5.5], [-2.085, 8.427, 5.5], [4.17, 4.816, 5.5], [0.0, 4.816, 5.5], [0.148, 4.677, 8.037], [-0.029, 12.082, 8.049], [2.064, 1.336, 8.057], [2.069, 8.482, 8.047], [4.017, 4.769, 8.061], [-2.144, 8.352, 8.066], [0.009, 7.152, 8.721], [-2.081, 3.63, 8.748], [-0.035, 0.062, 8.831], [-2.12, 10.811, 8.775], [1.986, 10.856, 8.978], [2.102, 3.582, 9.131], [0.299, 6.91, 11.205], [-2.028, 3.844, 11.24], [6.077, 3.849, 11.321], [-2.117, 10.691, 11.266], [1.752, 10.878, 11.586], [-2.033, 8.169, 11.786], [2.066, 8.406, 12.186], [4.038, 5.061, 12.261], [0.11, 4.647, 12.322], [-0.361, 12.282, 12.337], [-4.193, 11.418, 12.53], [2.599, 3.016, 13.128], [-1.667, 7.529, 13.851], [-1.808, 11.884, 14.107], [-5.032, 10.071, 14.185], [2.675, 7.64, 14.212], [-0.542, 5.658, 14.284], [3.823, 5.622, 14.452], [-0.83, 10.0, 14.671], [-4.006, 8.164, 14.767], [0.572, 3.733, 14.724], [0.211, 7.998, 15.117], [-1.739, 4.192, 15.49], [1.47, 6.022, 15.32], [-3.223, 10.555, 15.442], [-0.089, 12.318, 15.492], [2.624, 4.026, 15.585], [-2.109, 8.567, 15.85], [-0.598, 2.188, 15.757], [1.006, 10.312, 15.849], [-2.544, 12.891, 16.095], [-5.69, 11.101, 16.141], [2.199, 8.432, 16.248], [-1.063, 6.514, 16.322], [1.321, 2.604, 16.989], [4.414, 4.367, 17.025], [-3.392, 7.12, 17.132], [-0.287, 8.95, 17.198], [-2.272, 5.117, 17.552], [0.874, 6.976, 17.397], [-3.818, 11.507, 17.437], [-0.716, 13.27, 17.449], [0.436, 11.321, 17.847], [-2.708, 9.54, 17.864], [-1.115, 3.148, 17.795], [2.015, 4.987, 17.688], [-0.35, 5.526, 18.697], [2.698, 7.31, 18.744], [-1.964, 11.862, 18.72], [-5.095, 10.061, 18.679], [0.779, 3.567, 19.007], [3.837, 5.347, 19.022], [-0.828, 9.911, 19.127], [-3.962, 8.091, 19.099], [-2.837, 6.101, 19.539], [0.312, 7.918, 19.476], [1.891, 1.592, 19.497], [4.993, 3.406, 19.468], [2.61, 3.926, 20.323], [-0.517, 2.128, 20.249], [1.045, 10.259, 20.363], [-2.074, 8.44, 20.319], [-2.493, 12.827, 20.768], [-5.649, 10.988, 20.725], [2.148, 8.276, 20.783], [-0.92, 6.47, 20.715], [0.2, 4.494, 21.081], [3.289, 6.309, 21.06], [-1.382, 10.865, 21.124], [-4.53, 9.022, 21.122], [-0.636, 13.19, 22.044], [-3.773, 11.368, 21.977], [-2.201, 5.046, 21.982], [0.905, 6.836, 22.043], [0.468, 11.188, 22.412], [-2.621, 9.4, 22.32], [-1.097, 3.056, 22.285], [2.064, 4.884, 22.357]]}}, {"contact_face": "(311)", "contact_strains_percent": [0.4, -3.9], "area_angstrom2": 90.4, "formula": "Cd42Co32S48Si58", "electron_barrier_eV": 0.55, "hole_barrier_eV": 1.61, "interface_energy_J_per_m2": 1.52, "rough_electron_barrier_at_the_opposite_face_eV": 0.19, "k_mesh": [4, 4, 1], "largest_force_eV_per_angstrom": 0.091, "relaxation_settled": true, "thickest_mixed_layer_angstrom": 0.0, "contact_atoms": 90, "contact_atoms_over_3.6_angstrom_from_the_semiconductors": 57, "structure_from_the_learned_potential": {"lattice_angstrom": [[-4.17, 7.223, 0.0], [-8.341, -7.223, 0.0], [-3.543, 0.028, 38.061]], "species": ["Co", "Co", "Co", "Co", "Si", "Si", "Si", "Si", "Si", "Si", "Si", "Si", "Co", "Co", "Co", "Co", "Si", "Si", "Si", "Si", "Si", "Si", "Si", "Si", "Co", "Co", "Co", "Co", "S", "S", "S", "S", "S", "S", "Cd", "Cd", "Cd", "Cd", "Cd", "Cd", "S", "S", "S", "S", "S", "S", "Cd", "Cd", "Cd", "Cd", "Cd", "Cd", "S", "S", "S", "S", "S", "S", "Cd", "Cd", "Cd", "Cd", "Cd", "Cd", "S", "S", "S", "S", "S", "S", "Cd", "Cd", "Cd", "Cd", "Cd", "Cd", "S", "S", "S", "S", "S", "S", "Cd", "Cd", "Cd", "Cd", "Cd", "Cd", "S", "S", "S", "S", "S", "S", "Cd", "Cd", "Cd", "Cd", "Cd", "Cd", "S", "S", "S", "S", "S", "S", "Cd", "Cd", "Cd", "Cd", "Cd", "S", "S", "S", "S", "S", "S", "Cd", "Si", "Si", "Co", "Co", "Co", "Co", "Si", "Si", "Si", "Si", "Si", "Si", "Si", "Si", "Co", "Co", "Co", "Co", "Si", "Si", "Si", "Si", "Si", "Si", "Si", "Si", "Co", "Co", "Co", "Co", "Si", "Si", "Si", "Si", "Si", "Si", "Si", "Si", "Co", "Co", "Co", "Co", "Si", "Si", "Si", "Si", "Si", "Si", "Si", "Si", "Co", "Co", "Co", "Co", "Si", "Si", "Si", "Si", "Si", "Si", "Si", "Si"], "cartesian_positions_angstrom": [[-8.311, -3.63, -15.6], [-7.221, -0.026, -15.558], [-6.27, 3.629, -15.582], [-0.97, 0.032, -15.376], [-9.374, 0.637, -15.043], [-10.447, -2.971, -15.009], [-4.205, -2.969, -14.906], [-3.134, 0.648, -14.884], [-8.332, -1.655, -14.466], [-6.237, 5.55, -14.412], [-7.317, 1.936, -14.428], [-9.39, -5.193, -14.317], [-9.464, 2.604, -13.781], [-10.39, -1.027, -13.78], [-3.176, 2.654, -13.737], [-4.112, -1.098, -13.519], [-7.354, -3.795, -13.476], [-5.352, 3.26, -13.486], [-6.346, -0.435, -13.427], [-4.213, 6.768, -13.314], [-4.348, 1.073, -12.656], [-3.348, 4.598, -12.632], [-10.096, 0.865, -12.579], [-4.79, -2.966, -12.37], [-6.562, 1.597, -12.373], [-5.643, 5.205, -12.33], [-8.061, -1.878, -12.255], [-9.082, -4.426, -12.234], [-3.159, -0.39, -11.502], [-8.066, -6.186, -11.564], [-8.254, 0.266, -11.388], [-6.938, 3.591, -11.334], [-9.979, -2.746, -11.206], [-6.271, -2.34, -10.897], [-4.193, -0.196, -9.102], [-0.063, 0.098, -8.994], [-6.271, 3.559, -8.786], [-8.302, 0.01, -8.8], [-6.286, -3.648, -8.733], [-2.12, 3.63, -8.742], [-2.172, 1.196, -8.136], [-4.228, 4.902, -8.139], [-6.142, 1.135, -8.109], [-10.448, 1.173, -8.08], [-4.157, -2.464, -7.992], [-8.372, -2.384, -7.997], [-10.426, 1.204, -5.5], [-4.17, -2.408, -5.5], [-8.341, -2.408, -5.5], [-6.256, 1.204, -5.5], [-4.17, 4.816, -5.5], [-2.085, 1.204, -5.5], [-8.341, 0.0, -4.666], [-6.256, 3.612, -4.666], [-6.256, -3.612, -4.666], [-4.17, 0.0, -4.666], [-2.085, 3.612, -4.666], [0.0, 0.0, -4.666], [-8.341, 0.0, -2.112], [-6.256, 3.612, -2.112], [-6.256, -3.612, -2.112], [-4.17, 0.0, -2.112], [-2.085, 3.612, -2.112], [0.0, 0.0, -2.112], [-10.426, 1.204, -1.277], [-4.17, -2.408, -1.277], [-8.341, -2.408, -1.277], [-6.256, 1.204, -1.277], [-4.17, 4.816, -1.277], [-2.085, 1.204, -1.277], [-10.426, 1.204, 1.277], [-4.17, -2.408, 1.277], [-8.341, -2.408, 1.277], [-6.256, 1.204, 1.277], [-4.17, 4.816, 1.277], [-2.085, 1.204, 1.277], [-8.341, 0.0, 2.112], [-6.256, 3.612, 2.112], [-6.256, -3.612, 2.112], [-4.17, 0.0, 2.112], [-2.085, 3.612, 2.112], [0.0, 0.0, 2.112], [-8.341, 0.0, 4.666], [-6.256, 3.612, 4.666], [-6.256, -3.612, 4.666], [-4.17, 0.0, 4.666], [-2.085, 3.612, 4.666], [0.0, 0.0, 4.666], [-10.426, 1.204, 5.5], [-4.17, -2.408, 5.5], [-8.341, -2.408, 5.5], [-6.256, 1.204, 5.5], [-4.17, 4.816, 5.5], [-2.085, 1.204, 5.5], [-6.254, 1.122, 8.032], [-4.283, -2.446, 8.023], [-4.112, 5.005, 8.036], [-1.924, 1.17, 8.045], [-8.372, -2.437, 8.056], [-10.562, 1.181, 8.071], [-6.246, 3.616, 8.541], [-4.106, -0.022, 8.762], [-8.387, -0.0, 8.869], [-2.126, 3.607, 8.908], [-6.302, -3.612, 9.04], [-12.499, 0.016, 9.127], [-6.34, 3.654, 10.967], [-3.765, -0.068, 11.234], [-8.291, -0.153, 11.363], [-2.089, 3.64, 11.424], [-6.228, -3.47, 11.591], [-6.046, 1.149, 11.74], [-3.985, -2.362, 12.273], [-1.893, 1.24, 12.303], [-4.355, 4.706, 12.252], [-8.44, -2.399, 12.502], [-9.893, 1.452, 12.701], [-8.188, -7.155, 13.267], [-6.295, 1.638, 13.839], [-5.375, 3.962, 14.098], [-3.32, -2.419, 14.419], [-2.186, 1.268, 14.489], [-8.382, 1.263, 14.599], [-9.249, -2.381, 14.595], [-4.192, 1.948, 14.96], [-5.4, -1.714, 14.909], [-11.363, -1.79, 15.02], [-6.368, -5.336, 14.918], [-3.288, -0.423, 15.575], [-2.093, 3.201, 15.68], [-9.469, -0.388, 15.728], [-8.503, 3.226, 15.69], [-5.542, 0.343, 15.748], [-11.707, 0.257, 15.883], [-6.516, -3.327, 15.913], [-4.259, 3.912, 16.039], [-6.468, 4.568, 16.469], [-7.557, 0.975, 16.632], [-1.28, 0.941, 16.532], [-8.545, -2.658, 16.663], [-6.464, -1.331, 17.157], [-5.414, 2.266, 17.193], [-4.386, 5.869, 17.231], [-7.517, -5.003, 17.171], [-8.549, -0.691, 17.826], [-9.582, -4.336, 17.806], [-7.522, 2.929, 17.758], [-2.365, -0.709, 17.68], [-4.472, 0.01, 17.97], [-5.501, -3.593, 18.016], [-3.375, 3.585, 18.123], [-10.703, -0.006, 18.031], [-8.585, 1.282, 18.997], [-9.609, -2.359, 18.99], [-3.387, -2.334, 18.927], [-2.352, 1.241, 18.922], [-3.402, 5.581, 19.261], [-4.503, 1.919, 19.244], [-6.561, -5.254, 19.21], [-5.517, -1.594, 19.223], [-7.622, -0.973, 19.888], [-8.659, -4.609, 19.859], [-6.6, 2.615, 19.847], [-1.369, -1.003, 19.75], [-11.753, 0.307, 20.459], [-4.474, 3.917, 20.432], [-6.524, -3.292, 20.391], [-5.508, 0.318, 20.546], [-6.588, 4.589, 21.001], [-7.621, 0.957, 21.114], [-1.373, 0.933, 20.985], [-8.607, -2.651, 21.075], [-10.76, -1.959, 21.308], [-3.494, 1.646, 21.328], [-9.761, 1.68, 21.306], [-4.532, -1.913, 21.326], [-2.415, -0.683, 22.22], [-7.655, 2.954, 22.228], [-9.729, -4.312, 22.19], [-8.639, -0.715, 22.322]]}, "structure_relaxed_in_r2scan": {"lattice_angstrom": [[-4.17, 7.223, 0.0], [-8.341, -7.223, 0.0], [-3.543, 0.026, 38.053]], "species": ["Co", "Co", "Co", "Co", "Si", "Si", "Si", "Si", "Si", "Si", "Si", "Si", "Co", "Co", "Co", "Co", "Si", "Si", "Si", "Si", "Si", "Si", "Si", "Si", "Co", "Co", "Co", "Co", "S", "S", "S", "S", "S", "S", "Cd", "Cd", "Cd", "Cd", "Cd", "Cd", "S", "S", "S", "S", "S", "S", "Cd", "Cd", "Cd", "Cd", "Cd", "Cd", "S", "S", "S", "S", "S", "S", "Cd", "Cd", "Cd", "Cd", "Cd", "Cd", "S", "S", "S", "S", "S", "S", "Cd", "Cd", "Cd", "Cd", "Cd", "Cd", "S", "S", "S", "S", "S", "S", "Cd", "Cd", "Cd", "Cd", "Cd", "Cd", "S", "S", "S", "S", "S", "S", "Cd", "Cd", "Cd", "Cd", "Cd", "Cd", "S", "S", "S", "S", "S", "S", "Cd", "Cd", "Cd", "Cd", "Cd", "S", "S", "S", "S", "S", "S", "Cd", "Si", "Si", "Co", "Co", "Co", "Co", "Si", "Si", "Si", "Si", "Si", "Si", "Si", "Si", "Co", "Co", "Co", "Co", "Si", "Si", "Si", "Si", "Si", "Si", "Si", "Si", "Co", "Co", "Co", "Co", "Si", "Si", "Si", "Si", "Si", "Si", "Si", "Si", "Co", "Co", "Co", "Co", "Si", "Si", "Si", "Si", "Si", "Si", "Si", "Si", "Co", "Co", "Co", "Co", "Si", "Si", "Si", "Si", "Si", "Si", "Si", "Si"], "cartesian_positions_angstrom": [[-8.324, -3.641, -15.555], [-7.244, -0.03, -15.544], [-6.253, 3.613, -15.53], [-0.974, 0.03, -15.364], [-9.368, 0.638, -15.06], [-10.434, -2.958, -15.025], [-4.19, -2.968, -14.91], [-3.137, 0.651, -14.891], [-8.34, -1.659, -14.45], [-6.238, 5.548, -14.386], [-7.307, 1.92, -14.414], [-9.395, -5.22, -14.299], [-9.449, 2.594, -13.775], [-10.393, -0.999, -13.803], [-3.171, 2.668, -13.737], [-4.121, -1.078, -13.57], [-7.325, -3.775, -13.451], [-5.338, 3.264, -13.437], [-6.361, -0.426, -13.412], [-4.192, 6.781, -13.317], [-4.394, 1.053, -12.699], [-3.343, 4.632, -12.643], [-10.07, 0.852, -12.557], [-4.786, -2.942, -12.396], [-6.568, 1.621, -12.346], [-5.576, 5.216, -12.306], [-8.007, -1.834, -12.263], [-9.039, -4.452, -12.239], [-3.146, -0.319, -11.516], [-8.037, -6.19, -11.541], [-8.262, 0.278, -11.35], [-6.92, 3.646, -11.331], [-9.981, -2.772, -11.229], [-6.224, -2.277, -10.881], [-4.249, -0.232, -9.157], [-0.09, 0.069, -8.995], [-6.274, 3.547, -8.802], [-8.323, -0.017, -8.796], [-6.29, -3.679, -8.79], [-2.124, 3.581, -8.8], [-2.199, 1.161, -8.115], [-4.217, 4.876, -8.124], [-6.159, 1.122, -8.089], [-10.469, 1.157, -8.063], [-4.163, -2.481, -7.98], [-8.383, -2.417, -7.989], [-10.426, 1.204, -5.5], [-4.17, -2.408, -5.5], [-8.341, -2.408, -5.5], [-6.256, 1.204, -5.5], [-4.17, 4.816, -5.5], [-2.085, 1.204, -5.5], [-8.341, 0.0, -4.666], [-6.256, 3.612, -4.666], [-6.256, -3.612, -4.666], [-4.17, 0.0, -4.666], [-2.085, 3.612, -4.666], [0.0, 0.0, -4.666], [-8.341, 0.0, -2.112], [-6.256, 3.612, -2.112], [-6.256, -3.612, -2.112], [-4.17, 0.0, -2.112], [-2.085, 3.612, -2.112], [0.0, 0.0, -2.112], [-10.426, 1.204, -1.277], [-4.17, -2.408, -1.277], [-8.341, -2.408, -1.277], [-6.256, 1.204, -1.277], [-4.17, 4.816, -1.277], [-2.085, 1.204, -1.277], [-10.426, 1.204, 1.277], [-4.17, -2.408, 1.277], [-8.341, -2.408, 1.277], [-6.256, 1.204, 1.277], [-4.17, 4.816, 1.277], [-2.085, 1.204, 1.277], [-8.341, 0.0, 2.112], [-6.256, 3.612, 2.112], [-6.256, -3.612, 2.112], [-4.17, 0.0, 2.112], [-2.085, 3.612, 2.112], [0.0, 0.0, 2.112], [-8.341, 0.0, 4.666], [-6.256, 3.612, 4.666], [-6.256, -3.612, 4.666], [-4.17, 0.0, 4.666], [-2.085, 3.612, 4.666], [0.0, 0.0, 4.666], [-10.426, 1.204, 5.5], [-4.17, -2.408, 5.5], [-8.341, -2.408, 5.5], [-6.256, 1.204, 5.5], [-4.17, 4.816, 5.5], [-2.085, 1.204, 5.5], [-6.257, 1.143, 8.041], [-4.285, -2.424, 8.028], [-4.116, 5.005, 8.041], [-1.944, 1.168, 8.057], [-8.378, -2.425, 8.069], [-10.556, 1.188, 8.077], [-6.253, 3.635, 8.539], [-4.124, -0.008, 8.784], [-8.389, 0.012, 8.861], [-2.136, 3.607, 8.876], [-6.306, -3.611, 9.004], [-12.503, 0.023, 9.115], [-6.386, 3.726, 10.973], [-3.83, -0.033, 11.288], [-8.325, -0.091, 11.385], [-2.112, 3.648, 11.413], [-6.288, -3.485, 11.578], [-6.102, 1.235, 11.762], [-4.066, -2.35, 12.25], [-1.926, 1.261, 12.278], [-4.368, 4.731, 12.228], [-8.465, -2.373, 12.421], [-10.006, 1.447, 12.697], [-8.243, -7.145, 13.334], [-6.311, 1.703, 13.886], [-5.322, 4.015, 14.109], [-3.31, -2.547, 14.418], [-2.173, 1.262, 14.479], [-8.386, 1.266, 14.604], [-9.235, -2.379, 14.573], [-4.17, 1.948, 14.953], [-5.403, -1.754, 14.949], [-11.319, -1.787, 15.044], [-6.366, -5.333, 14.942], [-3.255, -0.478, 15.535], [-2.062, 3.194, 15.686], [-9.447, -0.39, 15.736], [-8.511, 3.194, 15.748], [-5.511, 0.33, 15.743], [-11.676, 0.24, 15.941], [-6.5, -3.353, 15.99], [-4.235, 3.922, 16.037], [-6.452, 4.537, 16.47], [-7.523, 0.958, 16.625], [-1.257, 0.941, 16.519], [-8.529, -2.662, 16.657], [-6.449, -1.338, 17.184], [-5.379, 2.256, 17.189], [-4.379, 5.85, 17.266], [-7.499, -5.032, 17.228], [-8.524, -0.689, 17.829], [-9.565, -4.34, 17.815], [-7.479, 2.912, 17.772], [-2.351, -0.731, 17.661], [-4.462, -0.003, 17.972], [-5.484, -3.618, 18.063], [-3.361, 3.594, 18.12], [-10.691, -0.031, 18.067], [-8.569, 1.279, 19.005], [-9.599, -2.353, 18.985], [-3.385, -2.343, 18.921], [-2.334, 1.218, 18.901], [-3.404, 5.555, 19.298], [-4.472, 1.92, 19.246], [-6.547, -5.27, 19.26], [-5.508, -1.612, 19.247], [-7.615, -0.983, 19.897], [-8.65, -4.609, 19.864], [-6.579, 2.599, 19.856], [-1.365, -1.01, 19.754], [-11.76, 0.302, 20.478], [-4.491, 3.907, 20.463], [-6.524, -3.298, 20.44], [-5.492, 0.31, 20.546], [-6.615, 4.58, 20.993], [-7.604, 0.957, 21.106], [-1.392, 0.939, 20.978], [-8.619, -2.648, 21.084], [-10.762, -1.973, 21.341], [-3.505, 1.652, 21.345], [-9.749, 1.657, 21.341], [-4.548, -1.909, 21.358], [-2.415, -0.694, 22.202], [-7.652, 2.947, 22.231], [-9.737, -4.316, 22.2], [-8.65, -0.703, 22.338]]}}, {"contact_face": "(111)", "contact_strains_percent": [-3.9, -3.9], "area_angstrom2": 45.2, "formula": "Cd20Co20S24Si35", "electron_barrier_eV": 1.03, "hole_barrier_eV": 1.13, "interface_energy_J_per_m2": 1.53, "rough_electron_barrier_at_the_opposite_face_eV": 0.38, "k_mesh": [4, 4, 1], "largest_force_eV_per_angstrom": 0.031, "relaxation_settled": true, "thickest_mixed_layer_angstrom": 0.0, "contact_atoms": 55, "contact_atoms_over_3.6_angstrom_from_the_semiconductors": 37, "structure_from_the_learned_potential": {"lattice_angstrom": [[6.256, 3.612, 0.0], [-6.256, 3.612, 0.0], [1.988, 2.424, 39.498]], "species": ["Co", "Co", "Co", "Co", "Si", "Si", "Si", "Si", "Si", "Si", "Si", "Si", "Co", "Co", "Co", "Co", "Si", "S", "S", "S", "S", "Cd", "Cd", "Cd", "S", "S", "Cd", "Cd", "Cd", "S", "S", "S", "Cd", "Cd", "Cd", "S", "S", "S", "Cd", "Cd", "Cd", "S", "S", "S", "Cd", "Cd", "Cd", "S", "S", "S", "Cd", "Cd", "Cd", "S", "S", "S", "Cd", "Cd", "S", "S", "S", "Si", "Si", "Co", "Co", "Co", "Co", "Si", "Si", "Si", "Si", "Si", "Si", "Si", "Si", "Co", "Co", "Co", "Co", "Si", "Si", "Si", "Si", "Si", "Si", "Si", "Si", "Co", "Co", "Co", "Co", "Si", "Si", "Si", "Si", "Si", "Si", "Si", "Si"], "cartesian_positions_angstrom": [[-4.213, 4.84, -15.511], [2.056, 4.826, -15.418], [-1.104, 3.051, -15.44], [-1.076, 6.652, -15.438], [-3.179, 3.029, -14.577], [3.101, 3.027, -14.579], [-0.046, 1.246, -14.594], [-0.036, 4.843, -14.557], [-4.211, 4.841, -13.288], [-1.11, 3.032, -13.131], [-1.075, 6.669, -13.132], [2.066, 4.82, -13.12], [-3.218, 3.083, -12.212], [3.077, 2.964, -12.212], [0.021, 1.25, -12.232], [-0.038, 4.84, -12.267], [-2.127, 1.231, -11.615], [1.015, 3.06, -11.281], [-2.099, 4.811, -11.27], [0.966, 6.647, -11.28], [4.175, 4.824, -8.172], [-6.208, 3.6, -8.861], [-2.09, 3.665, -8.872], [2.063, 3.581, -8.89], [-4.166, 4.822, -8.029], [0.012, 4.814, -8.033], [-4.17, 4.816, -5.5], [-2.085, 1.204, -5.5], [0.0, 4.816, -5.5], [-2.085, 3.612, -4.666], [0.0, 0.0, -4.666], [2.085, 3.612, -4.666], [-2.085, 3.612, -2.112], [0.0, 0.0, -2.112], [2.085, 3.612, -2.112], [-4.17, 4.816, -1.277], [-2.085, 1.204, -1.277], [0.0, 4.816, -1.277], [-4.17, 4.816, 1.277], [-2.085, 1.204, 1.277], [0.0, 4.816, 1.277], [-2.085, 3.612, 2.112], [0.0, 0.0, 2.112], [2.085, 3.612, 2.112], [-2.085, 3.612, 4.666], [0.0, 0.0, 4.666], [2.085, 3.612, 4.666], [-4.17, 4.816, 5.5], [-2.085, 1.204, 5.5], [0.0, 4.816, 5.5], [-4.052, 4.692, 8.039], [-2.057, 1.359, 8.06], [-0.149, 4.767, 8.069], [2.084, 3.592, 8.64], [-0.001, 0.01, 8.867], [-2.088, 3.612, 9.122], [2.152, 3.457, 11.058], [0.148, 0.127, 11.336], [0.444, 4.958, 12.308], [4.093, 4.464, 12.356], [1.946, 1.436, 12.575], [-0.63, 3.732, 13.786], [-3.06, 2.211, 13.858], [-2.811, 4.42, 14.173], [1.027, 5.258, 14.489], [0.959, 2.018, 14.492], [3.96, 3.722, 14.526], [-1.145, 5.588, 15.325], [2.021, 3.617, 15.537], [-4.572, 3.64, 15.371], [-1.054, 1.706, 15.407], [-2.316, 3.742, 16.592], [0.911, 5.402, 16.845], [4.059, 3.657, 16.896], [0.904, 1.873, 16.902], [-1.231, 1.949, 17.62], [-4.336, 3.634, 17.646], [1.982, 3.635, 17.769], [-1.176, 5.422, 17.643], [3.006, 1.806, 18.566], [-0.112, 3.665, 18.595], [6.083, 3.683, 18.513], [2.975, 5.474, 18.583], [-1.2, 1.879, 19.991], [-4.326, 3.651, 19.986], [1.964, 3.641, 20.059], [-1.175, 5.456, 19.994], [2.98, 5.478, 20.88], [6.099, 3.678, 20.816], [-0.135, 3.657, 20.888], [3.0, 1.812, 20.87], [0.914, 1.848, 21.728], [-2.212, 3.643, 21.758], [4.023, 3.652, 21.699], [0.892, 5.481, 21.724], [2.974, 5.466, 23.186], [6.119, 3.668, 23.157], [-0.131, 3.655, 23.187], [2.995, 1.827, 23.183]]}, "structure_relaxed_in_r2scan": {"lattice_angstrom": [[6.256, 3.612, 0.0], [-6.256, 3.612, 0.0], [1.928, 2.443, 39.604]], "species": ["Co", "Co", "Co", "Co", "Si", "Si", "Si", "Si", "Si", "Si", "Si", "Si", "Co", "Co", "Co", "Co", "Si", "S", "S", "S", "S", "Cd", "Cd", "Cd", "S", "S", "Cd", "Cd", "Cd", "S", "S", "S", "Cd", "Cd", "Cd", "S", "S", "S", "Cd", "Cd", "Cd", "S", "S", "S", "Cd", "Cd", "Cd", "S", "S", "S", "Cd", "Cd", "Cd", "S", "S", "S", "Cd", "Cd", "S", "S", "S", "Si", "Si", "Co", "Co", "Co", "Co", "Si", "Si", "Si", "Si", "Si", "Si", "Si", "Si", "Co", "Co", "Co", "Co", "Si", "Si", "Si", "Si", "Si", "Si", "Si", "Si", "Co", "Co", "Co", "Co", "Si", "Si", "Si", "Si", "Si", "Si", "Si", "Si"], "cartesian_positions_angstrom": [[-4.174, 4.829, -15.585], [2.072, 4.82, -15.517], [-1.074, 3.03, -15.522], [-1.056, 6.642, -15.52], [-3.15, 3.005, -14.641], [3.122, 3.036, -14.642], [-0.023, 1.228, -14.651], [-0.013, 4.83, -14.618], [-4.196, 4.833, -13.386], [-1.084, 3.04, -13.214], [-1.063, 6.636, -13.211], [2.035, 4.821, -13.207], [-3.217, 3.093, -12.274], [3.052, 2.953, -12.269], [0.061, 1.227, -12.293], [-0.043, 4.83, -12.322], [-2.114, 1.221, -11.726], [1.018, 3.054, -11.241], [-2.098, 4.804, -11.241], [0.972, 6.632, -11.242], [4.172, 4.814, -8.153], [-6.21, 3.593, -8.864], [-2.086, 3.651, -8.88], [2.06, 3.578, -8.892], [-4.164, 4.816, -8.008], [0.008, 4.809, -8.011], [-4.17, 4.816, -5.5], [-2.085, 1.204, -5.5], [0.0, 4.816, -5.5], [-2.085, 3.612, -4.666], [0.0, 0.0, -4.666], [2.085, 3.612, -4.666], [-2.085, 3.612, -2.112], [0.0, 0.0, -2.112], [2.085, 3.612, -2.112], [-4.17, 4.816, -1.277], [-2.085, 1.204, -1.277], [0.0, 4.816, -1.277], [-4.17, 4.816, 1.277], [-2.085, 1.204, 1.277], [0.0, 4.816, 1.277], [-2.085, 3.612, 2.112], [0.0, 0.0, 2.112], [2.085, 3.612, 2.112], [-2.085, 3.612, 4.666], [0.0, 0.0, 4.666], [2.085, 3.612, 4.666], [-4.17, 4.816, 5.5], [-2.085, 1.204, 5.5], [0.0, 4.816, 5.5], [-4.045, 4.692, 8.035], [-2.055, 1.357, 8.059], [-0.15, 4.766, 8.066], [2.083, 3.591, 8.64], [0.008, 0.008, 8.866], [-2.086, 3.609, 9.132], [2.176, 3.438, 11.064], [0.191, 0.146, 11.342], [0.426, 4.934, 12.276], [4.111, 4.461, 12.335], [2.012, 1.409, 12.574], [-0.562, 3.716, 13.792], [-3.082, 2.161, 13.863], [-2.754, 4.373, 14.217], [1.0, 5.347, 14.463], [0.922, 1.918, 14.465], [4.032, 3.707, 14.524], [-1.137, 5.56, 15.354], [2.006, 3.618, 15.429], [-4.513, 3.643, 15.427], [-1.1, 1.755, 15.422], [-2.295, 3.746, 16.664], [0.913, 5.408, 16.829], [4.051, 3.657, 16.863], [0.902, 1.877, 16.872], [-1.213, 1.931, 17.638], [-4.331, 3.644, 17.66], [1.975, 3.639, 17.701], [-1.17, 5.444, 17.663], [3.006, 1.822, 18.566], [-0.114, 3.673, 18.587], [6.088, 3.687, 18.54], [2.98, 5.472, 18.573], [-1.207, 1.88, 19.987], [-4.333, 3.655, 19.985], [1.939, 3.651, 20.019], [-1.187, 5.465, 19.994], [2.965, 5.471, 20.885], [6.097, 3.68, 20.839], [-0.145, 3.664, 20.883], [2.98, 1.837, 20.878], [0.901, 1.855, 21.761], [-2.225, 3.652, 21.775], [4.025, 3.659, 21.731], [0.885, 5.484, 21.759], [2.94, 5.469, 23.194], [6.09, 3.672, 23.168], [-0.178, 3.663, 23.177], [2.954, 1.845, 23.194]]}}], "notes_on_the_results": {"notes": ["in cells 1, 2, 3 and 4 the two interfaces together are rich in the semiconductor's anions, as the search could choose among a face's endings and add atoms; a real contact with fewer to draw on could have another barrier", "at electron barriers under 0.18 eV the Fermi level is inside r²SCAN's own conduction band, whose electrons may hold the barrier up", "the search could add or remove atoms at the chemical potentials given, as if from a reservoir, and the interface energy includes what that gained; had the two crystals been their only source, with pure elements left over, the same cells would give 2.27 J/m², or less if those elements reacted in turn", "the calculated gap is 0.2 to 0.4 eV narrower than the measured one"]}, "run_times": ["structure search with the learned potential PET-MAD, 5 runs (99 to 229 atoms): 636 to 1,217 s each on 16 vCPUs (AMD EPYC).", "r²SCAN relaxation in our DFT code, 4 runs (99 to 229 atoms): 99 to 371 s each on 16 vCPUs (AMD EPYC, Intel Xeon).", "r²SCAN single point in our DFT code (229 atoms): 971 s on 60 vCPUs (AMD EPYC).", "r²SCAN single point in our DFT code, 3 runs (99 to 183 atoms): 116 to 453 s each on 16 vCPUs (AMD EPYC, Intel Xeon)."]}